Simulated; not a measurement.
{"formula": "BiGeF5", "space_group": "P1", "property": "elastic stiffness", "method": {"name": "r²SCAN, from the stresses under strains of about 1% with the atoms relaxed, at 0 K", "program": "dft", "known_error": "In our tests of r²SCAN on semiconductors and insulators without moments, the bulk modulus was typically 6% from the measured one (167 crystals), and the shear modulus 4%, mostly too high (57)."}, "notes": ["The constants are the independent ones, in Voigt's notation, with x along a and y in the plane of a and b.", "The first three moduli are a polycrystal's, as Hill's means of Reuss's and Voigt's bounds, and they give the sound speeds and the Debye temperature. The hydrostatic bulk modulus is a single crystal's, in the limit of zero pressure. The minimum conductivity is Cahill's estimate of what vibrations alone would carry in the same solid fully disordered, at high temperature, and isn't the crystal's.", "An elastically stable crystal can still have unstable vibrations.", "The values leave out spin–orbit coupling.", "The remaining notes are on the crystal's structure and ground state.", "Without spin–orbit coupling, the gap in r²SCAN of a compound of Pb, Bi or Po can be far wider than the real one, as it is in PbTe and Bi₂Te₃.", "With spin–orbit coupling a gap in r²SCAN is usually too narrow, so it needn't be nearer the real one than the gap without."], "caution": "Some of these results are doubtful; see the notes after them.", "structure": {"cell": {"a": 4.938, "b": 6.8, "c": 7.163, "alpha": 97.31, "beta": 107.9, "gamma": 93.8}, "sites": [["Bi", "1a", 0, 0, 0], ["Bi", "1a", 0.4874, 0.4942, 0.0231], ["Ge", "1a", 0.1819, 0.736, 0.4634], ["Ge", "1a", 0.7424, 0.2378, 0.561], ["F", "1a", 0.0941, 0.2777, 0.7887], ["F", "1a", 0.1046, 0.9684, 0.3376], ["F", "1a", 0.0682, 0.8384, 0.6738], ["F", "1a", 0.1177, 0.6597, 0.0518], ["F", "1a", 0.3078, 0.3032, 0.1862], ["F", "1a", 0.5937, 0.4268, 0.6988], ["F", "1a", 0.6308, 0.0429, 0.6954], ["F", "1a", 0.6102, 0.8367, 0.9966], ["F", "1a", 0.7506, 0.2293, 0.0717], ["F", "1a", 0.7841, 0.6256, 0.3326]], "relaxed_in": "r²SCAN", "starting_structure": "a calculated one from the Alexandria database"}, "values": {"bulk_modulus_GPa": 13.4, "shear_modulus_GPa": 11.3, "young_modulus_GPa": 26.5, "poisson_ratio": 0.17, "elastically_stable": true, "elastic_constants_GPa": {"C11": 14.4, "C12": 10.2, "C13": 8.4, "C22": 34.0, "C23": 11.4, "C33": 38.6, "C44": 14.7, "C55": 12.0, "C66": 30.4, "C14": 4.4, "C15": 2.5, "C16": -6.0, "C24": -4.4, "C25": 7.3, "C26": 4.0, "C34": -3.4, "C35": 5.1, "C36": 0.6, "C45": -1.2, "C46": -0.1, "C56": 3.3}, "density_g_per_cm3": 5.54, "hydrostatic_bulk_modulus_GPa": 10.5, "bulk_modulus_bounds_GPa": [10.5, 16.3], "shear_modulus_bounds_GPa": [7.4, 15.2], "universal_anisotropy_index": 5.8, "bulk_over_shear_modulus": 1.19, "young_moduli_along_x_y_z_GPa": [6.3, 18.7, 29.8], "linear_compressibilities_along_x_y_z_per_TPa": [83.3, 2.63, 8.54], "longitudinal_sound_speed_km_per_s": 2.27, "transverse_sound_speed_km_per_s": 1.43, "mean_sound_speed_km_per_s": 1.57, "debye_temperature_K": 185, "minimum_lattice_thermal_conductivity_W_per_m_K": 0.45}, "ground_state": {"method": "r²SCAN", "program": "dft", "energy_above_hull_meV_per_atom": 47, "magnetic_order": "none"}, "notes_on_the_results": {"notes": ["The crystal is so anisotropic that its polycrystal's moduli are only a rough guide.", "The remaining notes are on the crystal's structure and ground state.", "The crystal's relaxation moved far from the starting structure."]}, "run_times": {"this_property": ["r²SCAN relaxation in a fixed cell for the elastic constants, 13 runs (14 atoms, 96 k-points): from 12 s (1 step) to 65 s (7 steps) on 16 vCPUs, summing to 8.7 min."]}}